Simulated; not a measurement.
{"step": "Ir(CH2CHCH2)(CO)2* → Ir(CO)2* + CH2CHCH2*", "face": "Ir(111)", "about": "Part of a network of reactions for the thermal atomic layer deposition of Ir on itself. The slab was cut from the crystal at rev-vdW-DF2's lattice (a = 3.859 Å), and is 11.1 Å thick, with its lowest 67% of atoms held. In rev-vdW-DF2's tests of this slab with Cl, CO and an adatom, a finer k-mesh than the energies' moved an energy of adsorption by up to 0.02 eV (1.0%), a wider cell (where the site was the same) by 0.05 eV (2.3%), and more held layers by 0.06 eV (2.9%), where the percentages are of those energies' mean size.", "method": "Plane-wave PAW DFT in our DFT code. rev-vdW-DF2 made the structures and vibrations, from starts that learned potentials proposed, and r²SCAN+rVV10, optB88-vdW and RPBE are single points on those structures. optB88-vdW is close kin to rev-vdW-DF2, so their agreement shows little, and RPBE has no dispersion, so it binds large fragments too weakly. A star marks what is adsorbed. Each fragment is alone in its cell on a clean face, where a film that grows is crowded and rough. Energies are electronic, with no zero-point energy unless they say so. The slab is Ir96, with its lowest 64 atoms held, in a cell of 1.03 nm² by 30 Å, with a dipole correction. Its k-mesh is 2×2 shifted for structures and 3×3 shifted for energies, which are extrapolated from a Gaussian smearing of 0.2 eV. Each energy had a search for lower electronic states. rev-vdW-DF2's also tested for a magnet, and the other methods have spin only where it found one. Wavenumbers are with the slab held still, so by the reduced mass the stretch of a bond to one of its atoms is too low, by up to about half where that atom is much the lighter. Reactants and products are each at their lowest found, and apart, from runs that aren't among those timed here. Atoms count as bonded within 1.22 times the sum of their covalent radii plus 0.1 Å, and hollows of different stacking aren't told apart.", "search": "The learned potential PET-MAD began 32 scans, and refined the lowest, which it also tried at 24 other places. Another learned potential climbed from 32 copies of the lowest tops. DFT tried 4 of the lowest paths, and a lower one may exist. Moves between sites and conformers are taken to be faster than the step. One calculator jumped between all these structures, which is the likely cause of any warning on its trajectory's energy.", "known_errors": ["Against 15 barriers of small molecules on Ru, Rh, Ir and NiAl, derived from measurements (three are those of functionals that match molecular beams, one of them RPBE), the mean absolute error was 0.41 eV (46% of the mean size) in rev-vdW-DF2, 0.50 (55%) in r²SCAN+rVV10, 0.35 (39%) in optB88-vdW and 0.16 (18%) in RPBE. On average rev-vdW-DF2 put the 7 from the gas 0.56 eV (77%) too low, the 5 splittings on the surface 0.29 eV (31%) too low and the 3 recombinations 0.28 eV (22%) too high. In rev-vdW-DF2, 29 differences between them of over 0.2 eV (0.87 on average) were 58% off, and 86% had the right sign. So rev-vdW-DF2 missed our pass mark (0.2 eV and 25%, with differences under 50% off and 85% right in sign). RPBE met it. Trends between faces are barely tested. No measured case had a halogen, a precursor or a large ligand, or was on Mo or a silicide.", "In all 26 whole reactions that were checked against tabulated enthalpies (of metal halides, carbonyls and RuO₄), all four methods put the way from the gaseous precursor to the film too far uphill, by a mean 1.6 to 1.9 eV a molecule (47% to 57% of the mean size). Their spread doesn't show this error, and how it's shared among the steps is unknown.", "A random 162 steps were searched again on PET-MAD alone, about three times as hard and from another seed. In rev-vdW-DF2 its top was over 0.1 eV lower (about 14% of a typical barrier) in 24, and that much higher in 11. Only 10 of the lower ones were converged saddles that lead to the products, and those were at most 0.5 eV lower.", "As a test of the program alone, VASP made r²SCAN+rVV10 single points on the same structures for 1099 steps of smaller fragments without spin. Its barriers differed from our DFT code's by a mean 0.004 eV (0.6% of their mean size), and by at most 0.03."], "outcome": "The top is a saddle that was converged on DFT's forces, with a negative curvature along its mode. DFT relaxations from its two sides gave the structures before and after it. Those could stop at 0.05 eV/Å, so either may be a shelf and no true minimum.", "top_above_the_reactants_eV": {"rev-vdW-DF2": 0.83, "r²SCAN+rVV10": 0.92, "optB88-vdW": 0.81, "RPBE": 1.04, "range": "0.23 eV, 26% of their mean size (0.11 eV without RPBE)"}, "reaction_energy_eV": {"rev-vdW-DF2": 0.03, "r²SCAN+rVV10": 0.05, "optB88-vdW": 0.0, "RPBE": -0.01, "range": "0.06 eV, of values near zero (0.05 eV without RPBE)", "signs": "too near zero to tell"}, "rates": {"about": "By transition-state theory, at kT/h over the highest in free energy of the top and the two sides, with no tunnelling, diffusion or count of equivalent paths. Where two fragments meet, a constant is per site, and is to be multiplied by both coverages. The adsorbate's atoms vibrate harmonically on a rigid slab, with imaginary modes and those under 50 cm⁻¹ raised to that, which understates the entropy of what is loosely bound.", "°C": [200, 300, 400], "forward": {"rev-vdW-DF2_zero_point_change_to_the_top_eV": -0.09, "rev-vdW-DF2_prefactor_over_the_top_at_300_°C_per_s": "6.4e+12", "log10_rate_constant_per_s": {"rev-vdW-DF2": [4.9, 6.3, 7.3], "r²SCAN+rVV10": [3.9, 5.5, 6.6], "optB88-vdW": [5.1, 6.5, 7.5], "RPBE": [2.7, 4.5, 5.8], "range": [2.4, 2.0, 1.7], "range_without_RPBE": [1.2, 1.0, 0.9]}}, "backward": {"rev-vdW-DF2_zero_point_change_to_the_top_eV": -0.07, "rev-vdW-DF2_prefactor_over_the_top_at_300_°C_per_s": "4.9e+11", "log10_rate_constant_per_s": {"rev-vdW-DF2": [3.9, 5.3, 6.3], "r²SCAN+rVV10": [3.1, 4.6, 5.7], "optB88-vdW": [3.8, 5.2, 6.1], "RPBE": [1.3, 3.1, 4.4], "range": [2.6, 2.2, 1.9], "range_without_RPBE": [0.8, 0.7, 0.6]}}}, "in_rev-vdW-DF2": {"apart": {"Ir(CH2CHCH2)(CO)2*": "Ir to 3 Ir; C to 1 Ir (×2)", "Ir(CO)2*": "Ir to 3 Ir", "CH2CHCH2*": "C to 1 Ir (×2)"}, "along_the_path": {"before": {"eV_against_the_top_on_the_structures_mesh": -0.26, "parting_Ir1–C5_Å": 2.18, "bonded": "Ir to 3 Ir; C to 1 Ir (×3)"}, "top": {"eV_against_the_top_on_the_structures_mesh": 0.0, "parting_Ir1–C5_Å": 2.38, "bonded": "Ir to 4 Ir; C to 1 Ir (×4)"}, "after": {"eV_against_the_top_on_the_structures_mesh": -0.35, "parting_Ir1–C5_Å": 3.21, "bonded": "Ir to 3 Ir; C to 1 Ir (×4)"}}, "at_the_top": {"bonds_to_the_slab_Å": {"Ir1–Ir(s)": [2.53, 2.59, 2.85, 3.05], "C2–Ir(s)": [2.16], "C5–Ir(s)": [2.49], "C7–Ir(s)": [2.14], "C12–Ir(s)": [1.99]}, "own_bonds_Å": {"Ir1–C5": 2.38, "C2–C5": 1.45, "C5–C7": 1.49, "Ir1–C10": 1.88, "C10–O11": 1.16, "Ir1–C12": 2.09, "C12–O13": 1.18}, "bader_charge_e": -0.2, "bader_charges_e": {"Ir1": 0.33, "C2": -0.09, "C5": -0.14, "C7": -0.09, "C10": 0.93, "O11": -1.1, "C12": 0.82, "O13": -1.08}, "work_function_eV": {"clean": 5.75, "with_it": 5.3}, "d_band_centre_of_the_bonded_atoms_when_clean_eV": -2.13, "largest_move_of_a_slab_atom_Å": 0.3, "wavenumbers_cm-1": "199i 45 56 62 72 93 137 146 181 198 218 362 375 410 415 431 440 481 484 509 680 733 780 899 986 997 1030 1051 1157 1267 1389 1419 1793 1981 2644 2923 2930 3022 3052", "structure_Å": "Ir1 0.00 0.00 2.07; C2 2.81 1.49 2.34; H3 2.26 2.31 2.83; H4 3.90 1.63 2.40; C5 2.33 0.14 2.54; H6 1.67 -0.02 3.44; C7 3.23 -1.00 2.22; H8 4.24 -0.81 2.63; H9 2.86 -1.95 2.60; C10 -0.60 1.25 3.34; O11 -0.99 2.09 4.03; C12 -1.66 -1.26 2.26; O13 -2.11 -1.78 3.22; Ir(s) -1.89 -1.18 0.29; Ir(s) -0.60 1.29 -0.02; Ir(s) 0.86 -1.25 -0.03; Ir(s) 2.17 1.22 0.30; Ir(s) 3.55 -1.18 0.11"}}, "run_times": ["a search for a fragment's poses with the learned potential PET-MAD (109 atoms): 1,155 s on 16 vCPUs (AMD EPYC).", "a search for a step's saddles with the learned potential PET-MAD (109 atoms): 2,507 s on 16 vCPUs (AMD EPYC).", "rev-vdW-DF2 search for a saddle and its ends in our DFT code, with the learned potential PET-MAD choosing the steps, 2 runs (109 atoms): 1,124 to 2,248 s each on 16 vCPUs (AMD EPYC).", "rev-vdW-DF2 relaxation of a slab in our DFT code (96 atoms): 58 s on 16 vCPUs (AMD EPYC).", "rev-vdW-DF2 single point on a slab in our DFT code, with a search for lower electronic states, 3 runs (96 to 109 atoms): 37 to 493 s each on 16 vCPUs (AMD EPYC).", "r²SCAN+rVV10 single point on a slab in our DFT code, with a search for lower electronic states, 2 runs (96 to 109 atoms): 246 to 276 s each on 16 vCPUs (AMD EPYC).", "optB88-vdW single point on a slab in our DFT code, with a search for lower electronic states, 2 runs (96 to 109 atoms): 70 to 98 s each on 16 vCPUs (AMD EPYC).", "RPBE single point on a slab in our DFT code, with a search for lower electronic states, 2 runs (96 to 109 atoms): 52 to 77 s each on 16 vCPUs (AMD EPYC).", "searches for saddles and their ends with a learned potential, and not DFT (109 atoms): 23 s on one shared H100.", "rev-vdW-DF2 force constants of an adsorbate by finite differences in our DFT code, 3 runs (109 atoms): 796 to 949 s each on 16 vCPUs (AMD EPYC, Intel Xeon)."]}